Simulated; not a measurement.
{"formula": "FeRuRh4", "space_group": "Pmmm", "property": "plasma frequency and Fermi velocity", "method": {"name": "r²SCAN", "program": "The DFT code and BoltzTraP2 26.3.1", "known_error": "In our tests on 28 metals, its plasma frequencies missed the measured ones by 13% in the median and were mostly too high, most of all in the magnets Fe and FeSn, at 1.7 and 2.6 times the measured."}, "notes": ["BoltzTraP2 interpolated the bands from 14263 irreducible k-points. The sums over the Fermi surface are at 300 K, without spin–orbit coupling. The plasma frequency is Drude's, unscreened. All electrons are taken to have one mean free path λ, which isn't calculated. Correlations that make electrons heavier are left out.", "These are the figures of the magnetic order that is given, and can change much with that order.", "The remaining notes are on the crystal's structure and ground state.", "r²SCAN puts the magnetic metals Cr, Fe and Co too low in energy beside many of their compounds, so one that has been made can seem unstable, most of all where that element is among its competing phases.", "A non-collinear magnetic order, of which none was calculated, may be lower.", "r²SCAN can give a metal moments that are too large, or that the real one lacks, and can choose the wrong order."], "structure": {"cell": {"a": 2.686, "b": 3.745, "c": 8.059}, "sites": [["Fe", "1a", 0, 0, 0], ["Ru", "1h", 0.5, 0.5, 0.5], ["Rh", "2q", 0, 0, 0.3351], ["Rh", "2t", 0.5, 0.5, 0.1625]], "relaxed_in": "r²SCAN", "starting_structure": "a calculated one from the Alexandria database"}, "values": {"plasma_frequency_eV": 3.46, "rms_fermi_velocity_1e5_m_per_s": 2.49, "resistivity_times_mean_free_path_1e-16_ohm_m2": 11.4, "lowest_plasma_frequency_eV": 3.16, "highest_plasma_frequency_eV": 3.87, "resistivity_times_mean_free_path_along_best_axis_1e-16_ohm_m2": 10.1, "resistivity_times_mean_free_path_along_worst_axis_1e-16_ohm_m2": 12.8}, "ground_state": {"method": "r²SCAN", "program": "dft", "energy_above_hull_meV_per_atom": 78, "magnetic_order": "antiferromagnetic"}, "notes_on_the_results": {"notes": ["The plasma frequency is 3.87 eV along a, 3.30 along b and 3.16 along c, with a root mean square of 3.46. On their own k-mesh, these sums have 1.00 states per eV and atom at the Fermi level.", "The resistivity times λ is 10.1 × 10⁻¹⁶ Ω m² along a, 11.7 along b and 12.8 along c, with a harmonic mean of 11.4."]}, "run_times": {"this_property": ["r²SCAN single point with band energies, 113 runs (24 atoms, 336 k-points, spin-polarised): from 83 s (bands at 234 k-points) to 7.7 min (bands at 233 k-points) on 16 vCPUs, summing to 5.3 h.", "BoltzTraP2, band interpolation and Boltzmann transport, 5 runs (24 atoms): from 6 s (40 bands, 50 irreducible k-points) to 31 s (42 bands, 1,950 irreducible k-points) on 4 vCPUs (Intel Xeon), summing to 64 s.", "BoltzTraP2, band interpolation and Boltzmann transport, 2 runs (24 atoms, 42 bands): 1.9 min (5,292 irreducible k-points) and 17 min (14,263 irreducible k-points) on 32 vCPUs.", "Together these used 95 vCPU-hours."]}}